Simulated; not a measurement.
{"formula": "Cs2NaMnF6", "space_group": "C2/m", "property": "surface energy and band edges", "of": {"face": "(0 0 1)", "terminations": ["F, with CsF2 at 0.12 Å beneath it as cut", "Na, with Cs at 0.60 Å beneath it as cut"]}, "method": {"name": "r²SCAN+U (U = 1.7 eV on Mn) on a slab", "program": "dft"}, "notes": ["The cut breaks 17.7 Cs–F (3.04 to 3.21 Å) and 8.8 Na–F (2.31 to 2.36 Å) bonds per nm², for the two new faces together.", "The slab's two sides differ, so its energy and stress are their means, and any pair of numbers is in the order of the terminations.", "With a U, the d or f electrons at a face may have several states, and no other was sought.", "The slab is bare and stoichiometric. A learned potential (PET-OMat) chose its cut.", "The remaining notes are on the crystal's structure and ground state.", "In our tests on five chlorides and bromides, the gap in r²SCAN with a U was up to 1.5 eV too narrow. We have tested no fluoride, whose gap may be several eV too narrow.", "r²SCAN+U can choose the wrong magnetic order, or give one to a crystal that really has none.", "With a U, an order of the d orbitals can distort a crystal far more than it really does."], "caution": "Some of these results are doubtful; see the notes after them.", "structure": {"cell": {"a": 11.012, "b": 6.161, "c": 10.757, "beta": 109.4}, "sites": [["Cs", "4i", 0.1358, 0, 0.383], ["Cs", "4i", 0.2778, 0, 0.8484], ["Na", "4i", 0.4114, 0, 0.2107], ["Mn", "2a", 0, 0, 0], ["Mn", "2d", 0, 0.5, 0.5], ["F", "4i", 0.1986, 0, 0.112], ["F", "4i", 0.3894, 0, 0.6253], ["F", "8j", 0.032, 0.2166, 0.8921], ["F", "8j", 0.1021, 0.2878, 0.6116]], "relaxed_in": "r²SCAN+U (U = 1.7 eV on Mn)", "starting_structure": "a calculated one from the Materials Project", "slab": {"atoms": 60, "thickness_A": 30.4, "surface_cell": {"a": 6.16, "b": 6.31, "gamma": 119.2}}}, "values": {"mean_surface_energy_J_per_m2": null, "ionisation_energy_eV": null, "electron_affinity_eV": null}, "ground_state": {"method": "r²SCAN+U", "program": "dft", "energy_above_hull_meV_per_atom": 0, "magnetic_order": "ferromagnetic", "kind_of_order_is_decided_in_this_method": false}, "notes_on_the_results": {"notes": ["As cut, the slab has an electric field inside, from a polar cut or from charge that passes between its sides, and it wasn't relaxed. Another termination of this face needn't have one. Such a field tilts a slab's levels, and makes its energy depend on its thickness. So its figures are unreliable, and none is given as a value.", "The remaining notes are on the crystal's structure and ground state.", "The crystal's relaxation began in space group R-3m with 20 atoms in the primitive cell, and didn't keep that symmetry.", "The magnetic order is undecided, since the lowest states are too close to rank with confidence."], "on_the_method": {"known_error": "None applies, since it gives no value."}}, "run_times": {"this_property": ["The learned potential PET-OMat, first guess at the structure, which DFT may not use (20 atoms): 10 s on 4 vCPUs (AMD EPYC).", "The learned potential PET-OMat, screening and relaxations of candidate slabs, 4 runs: from 90 s (at most 96 atoms, 1 face) to 10 min (at most 200 atoms, 3 faces) on 16 vCPUs (AMD EPYC), summing to 24 min.", "r²SCAN+U relaxation in a fixed cell, 9 runs (spin-polarised): from 30 s (20 atoms, 40 k-points, 5 steps) to 5.1 min (120 atoms, 6 k-points, cell with vacuum, 6 steps) on 16 vCPUs (AMD EPYC), summing to 18 min.", "r²SCAN+U single point, 17 runs (spin-polarised): from 13 s (20 atoms, 40 k-points) to 28 min (60 atoms, 81 k-points, cell with vacuum) on 16 vCPUs (AMD EPYC), summing to 52 min.", "r²SCAN+U single point with band energies, 3 runs (8 k-points, bands at 17 k-points, spin-polarised, cell with vacuum): from 2.8 min (60 atoms) to 9.1 min (120 atoms) on 16 vCPUs (AMD EPYC), summing to 15 min.", "r²SCAN+U single point with band energies (20 atoms, 24 k-points, bands at 1 k-point, spin-polarised): 24 s on 4 vCPUs (AMD EPYC).", "HSE06 single point with band energies (20 atoms, 24 k-points, bands at 2 k-points, spin-polarised): 42 s on 16 vCPUs (AMD EPYC).", "HSE06 single point, unfinished (60 atoms, 4 k-points, spin-polarised, cell with vacuum): 10 h on 16 vCPUs (AMD EPYC).", "HSE06 single point (40 atoms, 4 k-points, spin-polarised, cell with vacuum): 21 min on 16 vCPUs (AMD EPYC).", "HSE06 single point (80 atoms, 4 k-points, spin-polarised, cell with vacuum): 2.1 h on 32 vCPUs (AMD EPYC).", "Together these used 264 vCPU-hours.", "These runs were for 4 cuts of its faces together."]}}